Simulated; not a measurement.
{"formula": "Cu2ZnSnS4", "space_group": "I-4", "property": "surface energy and band edges", "of": {"face": "(1 2 3)", "terminations": ["S, with Cu at 0.32 Å beneath it as cut", "Cu, with S at 0.17 Å and Sn at 0.50 Å beneath it as cut"]}, "method": {"name": "r²SCAN on a slab", "program": "dft"}, "notes": ["The cut breaks 6.3 Cu–S (2.30 Å), 2.5 Zn–S (2.34 Å) and 1.3 Sn–S (2.44 Å) bonds per nm², for the two new faces together.", "The slab's two sides differ, so its energy and stress are their means, and any pair of numbers is in the order of the terminations.", "The slab is bare and stoichiometric. A learned potential (PET-OMat) chose its cut.", "The values leave out spin–orbit coupling.", "The remaining notes are on the crystal's structure and ground state.", "r²SCAN puts Cu's and Ag's filled d levels too high, so such a compound's gap is typically 0.6 to 1.1 eV too narrow, and can close."], "caution": "Some of these results are doubtful; see the notes after them.", "values": {"mean_surface_energy_J_per_m2": null, "ionisation_energy_eV": null, "electron_affinity_eV": null}, "structure": {"cell": {"a": 5.414, "c": 10.821}, "sites": [["Cu", "2a", 0, 0, 0], ["Cu", "2c", 0, 0.5, 0.25], ["Zn", "2b", 0, 0, 0.5], ["Sn", "2d", 0, 0.5, 0.75], ["S", "8g", 0.2423, 0.2642, 0.3791]], "relaxed_in": "r²SCAN", "starting_structure": "a measured one from the Crystallography Open Database", "slab": {"atoms": 72, "thickness_A": 18.1, "surface_cell": {"a": 6.63, "b": 12.11, "gamma": 100.5}}}, "ground_state": {"method": "r²SCAN", "program": "dft", "energy_above_hull_meV_per_atom": 2, "magnetic_order": "none"}, "notes_on_the_results": {"notes": ["As cut, the slab has an electric field inside, from a polar cut or from charge that passes between its sides, and it wasn't relaxed. Another termination of this face needn't have one. Such a field tilts a slab's levels, and makes its energy depend on its thickness. So its figures are unreliable, and none is given as a value."], "on_the_method": {"known_error": "None applies, since it gives no value."}}, "run_times": {"this_property": ["The learned potential PET-OMat, first guess at the structure, which DFT may not use (8 atoms): 7 s on 4 vCPUs (Intel Xeon).", "The learned potential PET-OMat, screening and relaxations of candidate slabs, 5 runs (at most 128 atoms): from 54 s (1 face) to 5.8 min (14 faces) on 16 vCPUs (AMD EPYC), summing to 13 min.", "r²SCAN single point, 26 runs: from 14 s (16 atoms, 105 k-points) to 52 min (144 atoms, 9 k-points, cell with vacuum) on 16 vCPUs, summing to 2.8 h.", "r²SCAN single point, 5 runs (8 atoms): from 12 s (225 k-points) to 29 s (255 k-points) on 4 vCPUs (AMD EPYC), summing to 97 s.", "r²SCAN single point, 2 runs (cell with vacuum): 12 min (80 atoms, 54 k-points) and 99 min (144 atoms, 25 k-points) on 32 vCPUs (AMD EPYC).", "r²SCAN relaxation in a fixed cell, 3 runs (cell with vacuum): from 1.8 min (24 atoms, 16 k-points, 4 steps) to 6.7 min (40 atoms, 36 k-points, 3 steps) on 16 vCPUs, summing to 11 min.", "HSE06 single point with band energies (8 atoms, 5×5×5 k-mesh, bands at 1 k-point): 51 s on 16 vCPUs (Intel Xeon).", "r²SCAN single point with band energies, 2 runs (8 atoms, bands at 1 k-point): 5 s (5×5×5 k-mesh) and 5 s (128 k-points) on 4 vCPUs (AMD EPYC).", "HSE06 single point (24 atoms, 16 k-points, cell with vacuum): 22 min on 16 vCPUs (Intel Xeon).", "Together these used 117 vCPU-hours.", "These runs were for 8 cuts of its faces together."]}}